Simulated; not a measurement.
{"formula": "CaNi2Si3", "space_group": "Cmcm", "property": "electric field gradients and quadrupole couplings", "method": {"name": "r²SCAN", "program": "our DFT code", "known_error": "In our tests on 74 crystals, 83 quadrupole couplings of various elements lay typically 10% from the measured ones, and within 25% four times in five, though small ones can be far off."}, "notes": ["The gradients are for atoms at rest. Vzz is the tensor's principal value of largest size. A coupling is the size of eQVzz/h, for the isotope's tabulated quadrupole moment Q (Stone, IAEA, INDC(NDS)-0833, 2021). A site's number counts its element's sites in the structure's order.", "The gradient at Ni is less sure than the known error says. In our repeats of gradients over 0.3 × 10²¹ V/m² that passed our other checks, our DFT code's and VASP's sizes differed by over a quarter at 17 of 48 sites of Ni and 12 of 44 of Ir, against 4% of all others."], "caution": "Some of these results are doubtful; see the notes after them.", "values": {"sites": {"Ca": {"Vzz_1e21_V_per_m2": -1.47, "asymmetry": 0.4, "Vzz_axis": "along a", "isotope": "43Ca", "quadrupole_coupling_size_MHz": 1.45, "highest_NQR_line_MHz": 0.307}, "Ni": {"Vzz_1e21_V_per_m2": -2.74, "asymmetry": 0.48, "isotope": "61Ni", "quadrupole_coupling_size_MHz": 10.7, "highest_NQR_line_MHz": 5.56}, "Si1": {"Vzz_1e21_V_per_m2": -2.69, "asymmetry": 0.31}, "Si2": {"Vzz_1e21_V_per_m2": -2.71, "asymmetry": 0.48}}}, "structure": {"cell": {"a": 9.717, "b": 7.402, "c": 4.894}, "sites": [["Ca", "4c", 0, 0.1568, 0.25], ["Ni", "8e", 0.3057, 0, 0], ["Si", "4c", 0, 0.5803, 0.25], ["Si", "8g", 0.1949, 0.7806, 0.25]], "relaxed_in": "r²SCAN", "starting_structure": "a calculated one from the Alexandria database"}, "ground_state": {"method": "r²SCAN", "program": "our DFT code", "energy_above_hull_meV_per_atom": 71, "magnetic_order": "none"}, "notes_on_the_results": {"notes": ["At Ni, Si1 and Si2, a coarser mesh of k-points may change the gradient by up to a quarter, or by 0.04 × 10²¹ V/m² where it is small.", "The remaining notes are on the crystal's structure and ground state.", "Another structure of this formula, one from Alexandria in space group C2/m, lies 16 meV per atom below the crystal."]}, "run_times": {"this_property": ["Our DFT code, r²SCAN single point with electric field gradients (12 atoms, 1,134 k-points): 17 s on 16 vCPUs (Intel Xeon).", "Our DFT code, r²SCAN single point with electric field gradients (12 atoms, 490 k-points): 22 s on 4 vCPUs (Intel Xeon).", "Together these used 6.0 vCPU-minutes."]}}